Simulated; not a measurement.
{"formula": "Pt2MnGa", "space_group": "I4/mmm", "property": "orbital make-up of the electronic states", "method": {"name": "r²SCAN, with Löwdin's projections of the states", "program": "our DFT code", "known_error": "In our tests on 61 crystals, our DFT code and VASP agreed within 0.05 eV on a centre and 1 point on a share nine times in ten, but another choice of orbitals often changes a share by 10 to 60% of itself, and typically moves a centre by 0.1 eV, or by 0.3 for an early metal's d and 0.7 for a metal's p."}, "notes": ["Our DFT code projects the states on free atoms' orbitals, made orthogonal by Löwdin's method, and our own script averages over energy, so counts and shares are approximate.", "A shell's centre is the mean energy of the middle 80% of its filled states, over all its element's atoms, and its marks are the means around their 10% and 90% points. Its count includes its share of the bonds, so a formally empty shell has one too.", "Energies are from the Fermi level, and states are counted down to −12 eV, or −17 for Ga 4s and Ga 4p. A shell may have gaps between its marks, so its centre is a mean and needn't be a level. Weight in a distant band can pull a mark far out, and the centre too.", "Densities of states are of both spins, and are converged to about 5%, except beside narrow peaks and in dips. Those at the Fermi level are averaged over about 0.1 eV, so beside a steep edge they take in its tail.", "The rest of the states lies in shells that aren't named, such as most elements' outer s, or in no orbital, as between the atoms. Most metals' empty p shells aren't projected on, so their neighbours' counts and shares take in part of that weight.", "These states are calculated without spin–orbit coupling, which would split Pt 5d.", "The remaining notes are on the crystal's structure and ground state.", "r²SCAN can give a metal moments that are too large, or that the real one lacks, and can choose the wrong order."], "caution": "The crystal's structure or ground state is in some doubt; see the notes after the results.", "structure": {"cell": {"a": 4.01, "c": 7.286}, "sites": [["Pt", "4d", 0, 0.5, 0.25], ["Mn", "2a", 0, 0, 0], ["Ga", "2b", 0, 0, 0.5]], "relaxed_in": "r²SCAN", "starting_structure": "a calculated one from the Open Quantum Materials Database"}, "values": {"filled_shells": {"Pt 5d": {"electrons_per_atom": 9.0, "centre_eV": -4.04, "lower_mark_eV": -6.2, "upper_mark_eV": -1.9}, "Mn 3d": {"electrons_per_atom": 5.5, "centre_eV": -3.21, "lower_mark_eV": -5.5, "upper_mark_eV": -1.3}, "Ga 4s": {"electrons_per_atom": 1.2, "centre_eV": -7.78, "lower_mark_eV": -10.1, "upper_mark_eV": -2.1}, "Ga 4p": {"electrons_per_atom": 2.5, "centre_eV": -4.64, "lower_mark_eV": -7.6, "upper_mark_eV": -1.0}}, "states_at_the_fermi_level_per_eV_per_atom": 0.28, "mean_states_per_eV_per_atom_in_ranges_from_the_fermi_level": {"−1.5 to 0 eV": 0.4, "−0.3 to 0 eV": 0.25, "0 to 0.3 eV": 0.26, "0 to 1.5 eV": 0.44}, "shares_at_the_fermi_level_percent": {"Mn 3d": 28, "Pt 5d": 28, "Ga 4p": 25, "Ga 4s": 3, "the rest": 15}, "states_at_the_fermi_level_per_eV_per_atom_of_its_element": {"Pt 5d": 0.16, "Mn 3d": 0.31, "Ga 4s": 0.037, "Ga 4p": 0.27}}, "ground_state": {"method": "r²SCAN", "program": "our DFT code", "energy_above_hull_meV_per_atom": 31, "magnetic_order": "ferromagnetic"}, "notes_on_the_results": {"notes": ["Within 1.5 eV of the Fermi level the density of states, per eV and atom and averaged over about 0.1 eV, is highest (1.00) at the lower end of that range. Within 1.5 eV of the Fermi level it is lowest (0.20) at +0.40 eV.", "The remaining notes are on the crystal's structure and ground state.", "Learned potentials relaxed some other structures of this formula and put them higher, and DFT didn't calculate them, so one may still be lower."]}, "run_times": {"this_property": ["Our DFT code, r²SCAN single point with density of states (4 atoms, 10×10×10 k-mesh, 19×19×19 k-mesh for the density of states, spin-polarised): 20 s on 16 vCPUs (AMD EPYC)."]}}